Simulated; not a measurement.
{"formula": "TmMo2SbO9", "space_group": "C2/c", "property": "effective masses", "method": {"name": "r²SCAN without spin–orbit coupling or phonons, as the bare bands' conductivity masses, averaged over each edge's carriers at 300 K", "program": "Our DFT code and BoltzTraP2 26.3.1"}, "notes": ["A carrier's mass is the harmonic mean over directions.", "The distance to the next band is the least at one k-point, among the states within 0.1 eV of the edge.", "A density-of-states mass gives the effective density of states at 300 K, and can lie under the conductivity mass where a band isn't parabolic.", "Real 4f levels, which are left out, can lie within the gap, and then take the place of a band edge.", "Values are capped at 50 mₑ. A heavier mass is only rough, and the interpolation's noise can make it far too light.", "Coordinates of k are in the reciprocal axes of the conventional cell.", "The remaining notes are on the crystal's structure and ground state.", "Tm is calculated as trivalent, with its 4f electrons held in the core, so their moment and levels are left out. Its PAW file is pslibrary's, regenerated with an added f projector that was set by agreement with VASP.", "Tm's empty 4f level may really lie below the conduction band, and narrow the gap.", "The gap in r²SCAN is usually too narrow, unless a real 4f level lies inside it.", "The ground state's values with spin–orbit coupling are our DFT code's without it, plus the changes that VASP finds in r²SCAN, since our DFT code can't add it with our PAW files that hold 4f electrons in the core."], "caution": "Some of these results are doubtful; see the notes after them.", "structure": {"cell": {"a": 12.823, "b": 13.967, "c": 10.618, "beta": 123.99}, "sites": [["Tm", "4e", 0, 0.1265, 0.25], ["Tm", "4e", 0, 0.6701, 0.25], ["Mo", "8f", 0.1527, 0.1071, 0.0262], ["Mo", "8f", 0.246, 0.1883, 0.6947], ["Sb", "8f", 0.1353, 0.4807, 0.5333], ["O", "8f", 0.0183, 0.4408, 0.6019], ["O", "8f", 0.0814, 0.0134, 0.898], ["O", "8f", 0.082, 0.2154, 0.931], ["O", "8f", 0.1151, 0.2632, 0.2693], ["O", "8f", 0.1311, 0.0889, 0.1749], ["O", "8f", 0.1399, 0.1662, 0.5008], ["O", "8f", 0.1779, 0.2704, 0.7539], ["O", "8f", 0.1864, 0.4084, 0.9215], ["O", "8f", 0.2163, 0.4245, 0.2034]], "relaxed_in": "r²SCAN", "starting_structure": "a calculated one from the Materials Project"}, "values": {"electron_mass_mₑ": 2.7, "electron_masses_by_direction_mₑ": {"at 17° from c": 1.9, "along b": 3.1, "at 17° from the normal to the bc plane": 3.7}, "electron_density_of_states_mass_mₑ": 3.4, "effective_density_of_conduction_states_at_300_K_per_cm3": 1.6e+20, "conduction_bottom_at": "near k = (0.41, 0, 0.06)", "distance_to_the_next_conduction_band_eV": 0.04, "hole_mass_mₑ": 14, "hole_masses_by_direction_mₑ": {"at 7° from a": 6.8, "at 7° from the normal to the ab plane": 19, "along b": "over 50"}, "hole_density_of_states_mass_mₑ": 9.4, "effective_density_of_valence_states_at_300_K_per_cm3": 7.2e+20, "valence_top_at": "Γ", "distance_to_the_next_valence_band_eV": 0.0}, "ground_state": {"method": "r²SCAN", "program": "our DFT code", "energy_above_hull_meV_per_atom": 0, "magnetic_order_without_4f_moments": "none"}, "notes_on_the_results": {"notes": ["Holes, whose edge lies at Γ: 6.76 mₑ at 7° from a, 18.6 at 7° from the normal to the ab plane and 52 along b, with a harmonic mean of 13.6. Their density-of-states mass, with all bands and valleys, is 9.40 mₑ. At the edge's own wavevector, the next band lies 0.07 eV lower. Among the states within 0.1 eV of the edge, that vertical distance falls to zero."], "on_the_method": {"known_error": "We have no test on bands as narrow as its holes', whose masses depend strongly on the functional, and whose real carriers often hop as small polarons."}}, "run_times": {"this_property": ["Our DFT code, r²SCAN single point with band energies, 6 runs (52 atoms, 18 k-points): from 18 s (bands at 2 k-points) to 2.5 min (bands at 320 k-points) on 16 vCPUs (AMD EPYC), summing to 9.4 min.", "BoltzTraP2, band interpolation and Boltzmann transport (52 atoms, 13 bands, 367 irreducible k-points): 3 s on 4 vCPUs (AMD EPYC).", "Together these used 2.5 vCPU-hours."]}}